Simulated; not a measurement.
{"formula": "Li2GeO3", "space_group": "Cmc2_1", "property": "relaxed structure and ground state", "method": {"name": "LDA", "program": "dft", "in_general": "The crystal is relaxed with density functional theory in a plane-wave PAW code, using LDA, the local density approximation, with spin. DFT starts from a learned potential's guess (PET-MAD or PET-OMat) where that lies near the starting structure, and from the starting structure too where the guess goes far. A few collinear magnetic orders are tried wherever a moment survives, and the relaxation keeps the starting symmetry unless such an order lowers it. All this is at 0 K, for perfectly ordered crystals, without zero-point energy, spin–orbit coupling, a Hubbard U or long-range dispersion forces.", "caveats": ["Its PAW files were made for PBE, and in tests two programs' LDA formation energies typically differed by 0.01 eV per atom, and by 0.02 in oxides."]}, "values": {"volume_Å3_per_atom": 10.09, "density_g_per_cm3": 3.69, "formation_energy_eV_per_atom": -2.235, "band_gap_eV": 3.87, "least_direct_gap_eV": 3.93, "magnetic_order": "none"}, "structure": {"cell": {"a": 9.446, "b": 5.361, "c": 4.783}, "sites": [["Li", "8b", 0.1753, 0.1597, 0], ["Ge", "4a", 0, 0.3187, 0.4927], ["O", "4a", 0, 0.3614, 0.8683], ["O", "8b", 0.155, 0.1788, 0.3962]], "relaxed_in": "LDA", "starting_structure": "a measured one from the Crystallography Open Database", "before_relaxation": {"space_group": "Cmc2_1", "cell": {"a": 9.634, "b": 5.481, "c": 4.843}, "sites": [["Li", "8b", 0.1758, 0.156, 0], ["Ge", "4a", 0, 0.3218, 0.4847], ["O", "4a", 0, 0.3685, 0.855], ["O", "8b", 0.1522, 0.1827, 0.3933]]}}, "measured": ["Measured at an unlisted temperature: a = 9.634 Å, b = 5.481 Å and c = 4.843 Å (Zeitschrift für Kristallographie 154, 77, 1981; COD 8103600). The relaxed volume is 5.3% smaller. In the measured cell, the relaxed fractional coordinates put every atom within 0.06 Å of its measured place."], "notes_on_the_results": {"notes": ["Relaxed Li₂GeO₃: space group Cmc2_1, 12 atoms in the primitive cell, 10.09 Å³ per atom, 3.69 g/cm³", "Neighbours: Li has 4 O (2 at 1.89, 1 at 1.91 and 1 at 2.08 Å) [LiO₄ tetrahedron, angles 101 to 117°]. Ge has 4 O (2 at 1.71, 1 at 1.81 and 1 at 1.82 Å) [GeO₄ tetrahedron, angles 102 to 118°]. O1 has 2 Ge at 1.81 and 1.82 Å (116° apart) and 2 Li at 2.08 Å. O2 has 1 Ge at 1.71 Å and 3 Li (2 at 1.89 and 1 at 1.91 Å). The shortest Li–Li distance is 2.94 Å, Li–Ge 3.00 Å and Ge–Ge 3.08 Å.", "Formation energy: −2.235 eV per atom, from bcc Li (space group Im-3m), Ge (space group Fd-3m) and O₂ molecules.", "Magnetism: no moments survive from a start with parallel spins.", "Band gap (LDA): 3.87 eV, indirect, from a point near k = (0, 0, 0.44) to Γ. The least direct gap is 3.93 eV, at Γ. Here k is in the reciprocal axes of the conventional cell."]}, "run_times": {"this_calculation": ["LDA single point, 2 runs (12 atoms): 16 s (96 k-points, spin-polarised) and 22 s (336 k-points) on 4 vCPUs (Intel Xeon).", "LDA relaxation (12 atoms, 96 k-points, 6 steps): 29 s on 4 vCPUs (Intel Xeon).", "LDA single point with band energies, 3 runs (12 atoms, 96 k-points): from 7 s (bands at 8 k-points) to 18 s (bands at 96 k-points) on 4 vCPUs (Intel Xeon), summing to 32 s.", "Together these used 6.6 vCPU-minutes."]}}